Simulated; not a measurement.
{"formula": "BaW16O42(P2O7)2", "space_group": "C2/m", "property": "plasma frequency and Fermi velocity", "method": {"name": "r²SCAN+U (U = 3 eV on W)", "program": "The DFT code and BoltzTraP2 26.3.1", "known_error": "In our tests on 28 metals, its plasma frequencies missed the measured ones by 13% in the median and were mostly too high, most of all in the magnets Fe and FeSn, at 1.7 and 2.6 times the measured."}, "notes": ["BoltzTraP2 interpolated the bands from 3350 irreducible k-points. The sums over the Fermi surface are at 300 K, without spin–orbit coupling. The plasma frequency is Drude's, unscreened. All electrons are taken to have one mean free path λ, which isn't calculated. Correlations that make electrons heavier are left out."], "caution": "Some of these results are doubtful; see the notes after them.", "values": {"plasma_frequency_eV": 2.39, "rms_fermi_velocity_1e5_m_per_s": 5.2, "resistivity_times_mean_free_path_1e-16_ohm_m2": 48.4, "lowest_plasma_frequency_eV": 0.19, "highest_plasma_frequency_eV": 3.07, "resistivity_times_mean_free_path_along_best_axis_1e-16_ohm_m2": 29.2, "resistivity_times_mean_free_path_along_worst_axis_1e-16_ohm_m2": null}, "structure": {"cell": {"a": 17.152, "b": 7.515, "c": 17.955, "beta": 114.68}, "sites": [["Ba", "2a", 0, 0, 0], ["W", "8j", 0.1032, 0.2535, 0.8566], ["W", "8j", 0.1129, 0.2492, 0.6499], ["W", "8j", 0.1293, 0.2491, 0.4494], ["W", "8j", 0.1423, 0.2507, 0.2436], ["P", "8j", 0.1698, 0.2982, 0.0642], ["O", "4f", 0.25, 0.25, 0.5], ["O", "4i", 0.1001, 0, 0.8569], ["O", "4i", 0.1223, 0, 0.2335], ["O", "4i", 0.1254, 0, 0.6677], ["O", "4i", 0.1288, 0, 0.437], ["O", "4i", 0.358, 0, 0.9417], ["O", "4i", 0.3597, 0, 0.7778], ["O", "4i", 0.373, 0, 0.1162], ["O", "4i", 0.375, 0, 0.5477], ["O", "4i", 0.3829, 0, 0.353], ["O", "8j", 0.0043, 0.2431, 0.3972], ["O", "8j", 0.0102, 0.2709, 0.1766], ["O", "8j", 0.108, 0.2714, 0.76], ["O", "8j", 0.1168, 0.2205, 0.9791], ["O", "8j", 0.1244, 0.2296, 0.552], ["O", "8j", 0.1309, 0.2712, 0.3377], ["O", "8j", 0.1365, 0.2123, 0.1217], ["O", "8j", 0.2357, 0.2147, 0.9112], ["O", "8j", 0.243, 0.2632, 0.7133]], "relaxed_in": "r²SCAN+U (U = 3 eV on W)", "starting_structure": "a measured one from the Crystallography Open Database"}, "ground_state": {"method": "r²SCAN+U", "program": "dft", "energy_above_hull_meV_per_atom": 5, "magnetic_order": "none"}, "notes_on_the_results": {"notes": ["The plasma frequency is 3.07 eV along b, 2.78 along a and 0.19 normal to the ab plane, with a root mean square of 2.39. On their own k-mesh, these sums have 0.11 states per eV and atom at the Fermi level.", "The resistivity times λ is 29.2 × 10⁻¹⁶ Ω m² along b, 36.3 along a and 5900 normal to the ab plane, with a harmonic mean of 48.4. A product of over 999 isn't given as a value, since it is only rough, and the k-mesh's noise can make it far too low.", "A plasma frequency under 0.2 eV may be mostly the k-mesh's noise.", "The remaining notes are on the crystal's structure and ground state.", "The ground state's Fermi level lies about 0.7 eV above a gap of about 1.6 eV, with 6 electrons between them for every 77 atoms.", "The crystal comes out as a metal with its U, which suits insulators: a U favours moments, and an order of charges or orbitals that would open a gap can be missed."]}, "run_times": {"this_property": ["r²SCAN+U single point with band energies, 16 runs (77 atoms, 108 k-points): from 82 s (bands at 31 k-points) to 29 min (bands at 670 k-points) on 16 vCPUs, summing to 3.1 h.", "BoltzTraP2, band interpolation and Boltzmann transport, 5 runs (77 atoms, 8 bands): from 2 s (31 irreducible k-points) to 9 s (1,214 irreducible k-points) on 4 vCPUs (AMD EPYC), summing to 21 s.", "BoltzTraP2, band interpolation and Boltzmann transport (77 atoms, 8 bands, 3,350 irreducible k-points): 28 s on 32 vCPUs (AMD EPYC).", "Together these used 50 vCPU-hours."]}}